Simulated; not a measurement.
{"formula": "NaHgF4", "space_group": "C2/m", "property": "band gap", "method": {"name": "HSE06, without phonons or spin–orbit coupling, but for the values that name the coupling", "program": "dft", "known_error": "We have no test on such magnets, and in our tests on 44 magnetic insulators of 3d metals HSE06 missed the measured gap by 0.7 eV on average."}, "notes": ["Whether the gap is direct is judged in the zone of the magnetic cell, which is twice as large as the crystal's primitive cell and folds its bands.", "That is with the moments along c, and is only an estimate, since a magnet's band edges may be other states in the two methods.", "The remaining notes are on the crystal's structure and ground state.", "r²SCAN can choose the wrong magnetic order, or give one to a crystal that really has none."], "caution": "The crystal's structure or ground state is in some doubt; see the notes after the results.", "values": {"band_gap_eV": 2.14, "gap_type": "indirect", "least_direct_gap_eV": 2.32, "band_gap_with_spin_orbit_eV": 2.11, "sizes_of_the_largest_moments_within_atomic_spheres_μB": {"Hg": 0.35, "F": 0.17}}, "structure": {"cell": {"a": 6.463, "b": 4.462, "c": 6.455, "beta": 114.85}, "sites": [["Na", "2a", 0, 0, 0], ["Hg", "2d", 0, 0.5, 0.5], ["F", "4i", 0.1464, 0, 0.3955], ["F", "4i", 0.4005, 0, 0.1509]], "relaxed_in": "r²SCAN", "starting_structure": "a calculated one from the Alexandria database"}, "ground_state": {"method": "r²SCAN", "program": "dft", "energy_above_hull_meV_per_atom": 34, "band_gap_eV": 0.86, "band_gap_with_spin_orbit_eV": 0.83, "magnetic_order": "antiferromagnetic", "kind_of_order_is_decided_in_this_method": false}, "notes_on_the_results": {"notes": ["The gap with spin–orbit coupling is HSE06's, less the 0.03 eV that the coupling takes from the gap in r²SCAN on this structure.", "The remaining notes are on the crystal's structure and ground state.", "The crystal lies 34 meV per atom above another structure of this formula, one built by analogy with a form of RbHgF₄, in space group I4/mcm.", "The magnetic order is undecided, since the lowest states are too close to rank with confidence.", "The gap depends on the order: in r²SCAN and on the same k-points, another state, with a net moment of 1.0 μB per formula unit, has a gap that is 0.12 eV narrower."]}, "run_times": {"this_property": ["HSE06 single point with band energies (12 atoms, 50 k-points, bands at 9 k-points, spin-polarised): 19 s on 16 vCPUs (AMD EPYC)."]}}